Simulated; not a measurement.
{"series": "on TiN(111), with a full layer of NH in the places of the next N: a precursor of Si binds at N–H and loses NMe₂ as HNMe₂", "what_changes": "the rest of the precursor", "about": "These values are gathered from the members' own records, and the series may have further members that aren't given here. A pair of members is compared in the methods that have both. The methods disagree on it if two put it in opposite orders, each by more than any stated margin, and it's otherwise too close to tell if one is within that margin. Signs are counted likewise. A percentage is null where the mean size is within the margin. Agreement between methods doesn't show that they're right.", "quantities": [{"quantity": "the barrier from the lowest earlier minimum on the surface to the saddle, in eV", "methods_and_checks": ["Plane-wave PAW DFT on slabs in the DFT code, with no zero-point terms. A learned potential proposed the structures, r²SCAN+rVV10 converged them, and any other method is a single point on those. This sort of step missed our check against measurements. Against 4 measured apparent activation energies, of silanes with silica's OH and of water with Al–CH₃, with zero-point terms added, r²SCAN+rVV10 was off by 0.27 eV on average (31% of their mean size), and too low in 2. On the same structures the error was 0.26 eV (30%) in HSE06-D3(BJ), 0.28 eV (33%) in rev-vdW-DF2, 0.48 eV (56%) in RPBE. Of 5 differences over 0.3 eV between those cases, r²SCAN+rVV10 had the right sign in 3, and was off by 0.45 eV (55%) on average. One reference was measured in supercritical CO₂, and one is our slope through two measured rates. No barrier of a metal precursor, or on a nitride, was checked. As a rough test of energies, one molecule's ligand exchanges in r²SCAN+rVV10 released this share of a whole cycle's measured heat, which includes the film's condensation: 72% for Al₂O₃. RPBE has no dispersion term, so can put a state that dispersion binds, as it does a large adsorbed molecule, far too high. The methods' agreement is therefore also counted without it."], "members": [{"member": "SiH(NMe₂)₃", "r²SCAN+rVV10": 1.78, "rev-vdW-DF2": 1.74, "RPBE": 2.66}, {"member": "SiMe₃(NMe₂)", "r²SCAN+rVV10": 2.56, "rev-vdW-DF2": 2.51, "RPBE": 3.17}], "agreement": {"margin": 0.03, "all methods but RPBE": {"on_each_member's_sign": {"agree": 2, "disagree": 0}, "on_each_pair's_order": {"agree": 1, "disagree": 0}}, "all methods": {"on_each_member's_sign": {"agree": 2, "disagree": 0}, "on_each_pair's_order": {"agree": 1, "disagree": 0}}, "rev-vdW-DF2 against r²SCAN+rVV10": {"on_each_member's_sign": {"agree": 2, "disagree": 0}, "on_each_pair's_order": {"agree": 1, "disagree": 0}, "mean_difference": -0.045, "mean_absolute_difference_as_percent_of_the_mean_size": 2.1, "mean_absolute_difference_in_changes_between_members_as_percent_of_their_mean_size": 1.3}, "RPBE against r²SCAN+rVV10": {"on_each_member's_sign": {"agree": 2, "disagree": 0}, "on_each_pair's_order": {"agree": 1, "disagree": 0}, "mean_difference": 0.745, "mean_absolute_difference_as_percent_of_the_mean_size": 34.3, "mean_absolute_difference_in_changes_between_members_as_percent_of_their_mean_size": 34.6}}}, {"quantity": "the largest rise on the whole way from the reactants to the products, any desorption included, in eV", "methods_and_checks": ["Plane-wave PAW DFT on slabs in the DFT code, with no zero-point terms. A learned potential proposed the structures, r²SCAN+rVV10 converged them, and any other method is a single point on those. This sort of step missed our check against measurements. Against 4 measured apparent activation energies, of silanes with silica's OH and of water with Al–CH₃, with zero-point terms added, r²SCAN+rVV10 was off by 0.27 eV on average (31% of their mean size), and too low in 2. On the same structures the error was 0.26 eV (30%) in HSE06-D3(BJ), 0.28 eV (33%) in rev-vdW-DF2, 0.48 eV (56%) in RPBE. Of 5 differences over 0.3 eV between those cases, r²SCAN+rVV10 had the right sign in 3, and was off by 0.45 eV (55%) on average. One reference was measured in supercritical CO₂, and one is our slope through two measured rates. No barrier of a metal precursor, or on a nitride, was checked. As a rough test of energies, one molecule's ligand exchanges in r²SCAN+rVV10 released this share of a whole cycle's measured heat, which includes the film's condensation: 72% for Al₂O₃. RPBE has no dispersion term, so can put a state that dispersion binds, as it does a large adsorbed molecule, far too high. The methods' agreement is therefore also counted without it."], "members": [{"member": "SiH(NMe₂)₃", "r²SCAN+rVV10": 1.78, "rev-vdW-DF2": 1.74, "RPBE": 3.07}, {"member": "SiMe₃(NMe₂)", "r²SCAN+rVV10": 2.56, "rev-vdW-DF2": 2.51, "RPBE": 3.55}], "agreement": {"margin": 0.03, "all methods but RPBE": {"on_each_member's_sign": {"agree": 2, "disagree": 0}, "on_each_pair's_order": {"agree": 1, "disagree": 0}}, "all methods": {"on_each_member's_sign": {"agree": 2, "disagree": 0}, "on_each_pair's_order": {"agree": 1, "disagree": 0}}, "rev-vdW-DF2 against r²SCAN+rVV10": {"on_each_member's_sign": {"agree": 2, "disagree": 0}, "on_each_pair's_order": {"agree": 1, "disagree": 0}, "mean_difference": -0.045, "mean_absolute_difference_as_percent_of_the_mean_size": 2.1, "mean_absolute_difference_in_changes_between_members_as_percent_of_their_mean_size": 1.3}, "RPBE against r²SCAN+rVV10": {"on_each_member's_sign": {"agree": 2, "disagree": 0}, "on_each_pair's_order": {"agree": 1, "disagree": 0}, "mean_difference": 1.14, "mean_absolute_difference_as_percent_of_the_mean_size": 52.5, "mean_absolute_difference_in_changes_between_members_as_percent_of_their_mean_size": 38.5}}}, {"quantity": "the saddle's energy from the gas, in eV", "methods_and_checks": ["Plane-wave PAW DFT on slabs in the DFT code, with no zero-point terms. A learned potential proposed the structures, r²SCAN+rVV10 converged them, and any other method is a single point on those. This sort of step missed our check against measurements. Against 4 measured apparent activation energies, of silanes with silica's OH and of water with Al–CH₃, with zero-point terms added, r²SCAN+rVV10 was off by 0.27 eV on average (31% of their mean size), and too low in 2. On the same structures the error was 0.26 eV (30%) in HSE06-D3(BJ), 0.28 eV (33%) in rev-vdW-DF2, 0.48 eV (56%) in RPBE. Of 5 differences over 0.3 eV between those cases, r²SCAN+rVV10 had the right sign in 3, and was off by 0.45 eV (55%) on average. One reference was measured in supercritical CO₂, and one is our slope through two measured rates. No barrier of a metal precursor, or on a nitride, was checked. As a rough test of energies, one molecule's ligand exchanges in r²SCAN+rVV10 released this share of a whole cycle's measured heat, which includes the film's condensation: 72% for Al₂O₃. RPBE has no dispersion term, so can put a state that dispersion binds, as it does a large adsorbed molecule, far too high. The methods' agreement is therefore also counted without it."], "members": [{"member": "SiH(NMe₂)₃", "r²SCAN+rVV10": 1.1, "rev-vdW-DF2": 1.14, "RPBE": 3.07}, {"member": "SiMe₃(NMe₂)", "r²SCAN+rVV10": 1.9, "rev-vdW-DF2": 1.93, "RPBE": 3.55}], "agreement": {"margin": 0.03, "all methods but RPBE": {"on_each_member's_sign": {"agree": 2, "disagree": 0}, "on_each_pair's_order": {"agree": 1, "disagree": 0}}, "all methods": {"on_each_member's_sign": {"agree": 2, "disagree": 0}, "on_each_pair's_order": {"agree": 1, "disagree": 0}}, "rev-vdW-DF2 against r²SCAN+rVV10": {"on_each_member's_sign": {"agree": 2, "disagree": 0}, "on_each_pair's_order": {"agree": 1, "disagree": 0}, "mean_difference": 0.035, "mean_absolute_difference_as_percent_of_the_mean_size": 2.3, "mean_absolute_difference_in_changes_between_members_as_percent_of_their_mean_size": 1.2}, "RPBE against r²SCAN+rVV10": {"on_each_member's_sign": {"agree": 2, "disagree": 0}, "on_each_pair's_order": {"agree": 1, "disagree": 0}, "mean_difference": 1.81, "mean_absolute_difference_as_percent_of_the_mean_size": 120.7, "mean_absolute_difference_in_changes_between_members_as_percent_of_their_mean_size": 40.0}}}, {"quantity": "the adsorption energy, in eV", "methods_and_checks": ["Plane-wave PAW DFT on slabs in the DFT code, with no zero-point terms. A learned potential proposed the structures, r²SCAN+rVV10 converged them, and any other method is a single point on those. This sort of step missed our check against measurements. Against 4 measured apparent activation energies, of silanes with silica's OH and of water with Al–CH₃, with zero-point terms added, r²SCAN+rVV10 was off by 0.27 eV on average (31% of their mean size), and too low in 2. On the same structures the error was 0.26 eV (30%) in HSE06-D3(BJ), 0.28 eV (33%) in rev-vdW-DF2, 0.48 eV (56%) in RPBE. Of 5 differences over 0.3 eV between those cases, r²SCAN+rVV10 had the right sign in 3, and was off by 0.45 eV (55%) on average. One reference was measured in supercritical CO₂, and one is our slope through two measured rates. No barrier of a metal precursor, or on a nitride, was checked. As a rough test of energies, one molecule's ligand exchanges in r²SCAN+rVV10 released this share of a whole cycle's measured heat, which includes the film's condensation: 72% for Al₂O₃. RPBE has no dispersion term, so can put a state that dispersion binds, as it does a large adsorbed molecule, far too high. The methods' agreement is therefore also counted without it."], "members": [{"member": "SiH(NMe₂)₃", "r²SCAN+rVV10": -0.68, "rev-vdW-DF2": -0.59, "RPBE": 0.4}, {"member": "SiMe₃(NMe₂)", "r²SCAN+rVV10": -0.66, "rev-vdW-DF2": -0.58, "RPBE": 0.38}], "agreement": {"margin": 0.03, "all methods but RPBE": {"on_each_member's_sign": {"agree": 2, "disagree": 0}, "on_each_pair's_order": {"agree": 0, "disagree": 0, "too_close_to_tell": 1}}, "all methods": {"on_each_member's_sign": {"agree": 0, "disagree": 2}, "on_each_pair's_order": {"agree": 0, "disagree": 0, "too_close_to_tell": 1}}, "rev-vdW-DF2 against r²SCAN+rVV10": {"on_each_member's_sign": {"agree": 2, "disagree": 0}, "on_each_pair's_order": {"agree": 0, "disagree": 0, "too_close_to_tell": 1}, "mean_difference": 0.085, "mean_absolute_difference_as_percent_of_the_mean_size": 12.7, "mean_absolute_difference_in_changes_between_members_as_percent_of_their_mean_size": null}, "RPBE against r²SCAN+rVV10": {"on_each_member's_sign": {"agree": 0, "disagree": 2}, "on_each_pair's_order": {"agree": 0, "disagree": 0, "too_close_to_tell": 1}, "mean_difference": 1.06, "mean_absolute_difference_as_percent_of_the_mean_size": 158.2, "mean_absolute_difference_in_changes_between_members_as_percent_of_their_mean_size": null}}}, {"quantity": "the reaction energy, in eV", "methods_and_checks": ["Plane-wave PAW DFT on slabs in the DFT code, with no zero-point terms. A learned potential proposed the structures, r²SCAN+rVV10 converged them, and any other method is a single point on those. This sort of step missed our check against measurements. Against 4 measured apparent activation energies, of silanes with silica's OH and of water with Al–CH₃, with zero-point terms added, r²SCAN+rVV10 was off by 0.27 eV on average (31% of their mean size), and too low in 2. On the same structures the error was 0.26 eV (30%) in HSE06-D3(BJ), 0.28 eV (33%) in rev-vdW-DF2, 0.48 eV (56%) in RPBE. Of 5 differences over 0.3 eV between those cases, r²SCAN+rVV10 had the right sign in 3, and was off by 0.45 eV (55%) on average. One reference was measured in supercritical CO₂, and one is our slope through two measured rates. No barrier of a metal precursor, or on a nitride, was checked. As a rough test of energies, one molecule's ligand exchanges in r²SCAN+rVV10 released this share of a whole cycle's measured heat, which includes the film's condensation: 72% for Al₂O₃. RPBE has no dispersion term, so can put a state that dispersion binds, as it does a large adsorbed molecule, far too high. The methods' agreement is therefore also counted without it."], "members": [{"member": "SiH(NMe₂)₃", "r²SCAN+rVV10": -0.44, "rev-vdW-DF2": -0.35, "RPBE": 0.61}, {"member": "SiMe₃(NMe₂)", "r²SCAN+rVV10": -0.36, "rev-vdW-DF2": -0.27, "RPBE": 0.48}], "agreement": {"margin": 0.03, "all methods but RPBE": {"on_each_member's_sign": {"agree": 2, "disagree": 0}, "on_each_pair's_order": {"agree": 1, "disagree": 0}}, "all methods": {"on_each_member's_sign": {"agree": 0, "disagree": 2}, "on_each_pair's_order": {"agree": 0, "disagree": 1}}, "rev-vdW-DF2 against r²SCAN+rVV10": {"on_each_member's_sign": {"agree": 2, "disagree": 0}, "on_each_pair's_order": {"agree": 1, "disagree": 0}, "mean_difference": 0.09, "mean_absolute_difference_as_percent_of_the_mean_size": 22.5, "mean_absolute_difference_in_changes_between_members_as_percent_of_their_mean_size": 0.0}, "RPBE against r²SCAN+rVV10": {"on_each_member's_sign": {"agree": 0, "disagree": 2}, "on_each_pair's_order": {"agree": 0, "disagree": 1}, "mean_difference": 0.945, "mean_absolute_difference_as_percent_of_the_mean_size": 236.2, "mean_absolute_difference_in_changes_between_members_as_percent_of_their_mean_size": 262.5}}}]}